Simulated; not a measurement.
{"formula": "Zr2Ni2AlSb", "space_group": "I-42d", "property": "lattice thermal conductivity", "of": {"temperature_K": 300}, "method": {"name": "the phonons' Boltzmann equation with three-phonon, four-phonon and isotope scattering, and wave-like tunnelling between branches, on forces from r²SCAN", "program": "The DFT code, phono3py 4.13 and FourPhonon 1.3, with our own scripts for the force constants", "known_error": "In our test of r²SCAN near 300 K on 44 crystals that are bonded in three dimensions, it lay typically 13% above single crystals' measured values and 50% above polycrystals', and one in ten was off by a factor of 2."}, "notes": ["The conductivity is a mean over directions, for the perfect lattice as it is at 0 K, whether or not that survives to this temperature.", "The force constants were fitted to the forces in 118 randomly displaced supercells, with Born charges found by perturbation theory with r²SCAN.", "The strongest bonds set the cubic forces' share, which says little of a loosely held atom.", "The carriers' medians are weighted by the heat that each mode carries, and that of the free path needn't be the product of the other two. These medians follow whichever modes still carry the heat, so more scattering can raise them.", "Branches are counted from the lowest at each wavevector.", "The phonons' mesh has 810 wavevectors, and a listed mode's share of the heat is that of all its equivalent wavevectors together. The modes nearest Γ also stand for the longer waves that the mesh misses, so their shares, and those of the lowest frequencies, depend on the mesh.", "Tunnelling between branches is in the conductivity, and is left out of the shares of the heat and of the medians.", "The crystal is taken as perfectly ordered, and any mixing of its elements on one kind of site, as in a solid solution, would usually lower the conductivity, and greatly if their masses differ widely.", "Wavevectors q are in the reciprocal axes of the conventional cell.", "The values leave out spin–orbit coupling.", "The remaining notes are on the crystal's structure and ground state.", "In an intermetallic compound, boride, carbide or silicide of a transition metal, the gap in r²SCAN can be too wide as well as too narrow."], "values": {"conductivity_W_per_m_K": 12, "conductivity_by_axis_W_per_m_K": {"a": 12, "b": 12, "c": 11}, "isotopically_pure_conductivity_W_per_m_K": 12, "conductivity_in_100_nm_grains_W_per_m_K": 7.0, "conductivity_by_axis_within_one_100_nm_grain_W_per_m_K": {"a": 7.3, "b": 7.3, "c": 6.5}, "frequency_below_which_heat_is_carried_in_100_nm_grains_cm-1": {"50%": 93, "90%": 170}, "percent_of_heat_by_the_lowest_three_branches_in_100_nm_grains": 61, "lattice_thermal_diffusivity_mm2_per_s": 5.7, "isochoric_heat_capacity_MJ_per_m3_K": 2.1, "heat_carriers": {"median_free_path_nm": 60, "median_speed_km_per_s": 3.2, "median_lifetime_ps": 17, "percent_of_heat_capacity_that_carries_half_the_heat": 1.4}, "frequency_below_which_heat_is_carried_cm-1": {"50%": 75, "90%": 156}, "percent_of_heat_by_frequency_cm-1": {"0 to 40": 19, "40 to 60": 20, "60 to 80": 18, "80 to 100": 13, "100 to 120": 8, "120 to 140": 5, "140 to 160": 8, "160 to 180": 4, "over 180": 4}, "percent_of_heat_by_branch": {"1": 21, "2": 25, "3": 28, "4": 4, "5": 1, "6": 1, "7 to 36": 20}, "modes_that_carry_the_most_heat": [{"branch": 3, "at": "q = (1/9, 0, 0)", "equivalent_wavevectors": 4, "frequency_cm-1": 38, "speed_km_per_s": 6.0, "lifetime_ps": 80, "percent_of_heat": 4.4}, {"branch": 3, "at": "q = (1/9, 0, 1/5)", "equivalent_wavevectors": 8, "frequency_cm-1": 48, "speed_km_per_s": 5.7, "lifetime_ps": 54, "percent_of_heat": 4.3}, {"branch": 3, "at": "q = (1/9, 1/9, 1/5)", "equivalent_wavevectors": 8, "frequency_cm-1": 59, "speed_km_per_s": 5.5, "lifetime_ps": 37, "percent_of_heat": 2.5}, {"branch": 3, "at": "q = (0, 0, 1/5)", "equivalent_wavevectors": 2, "frequency_cm-1": 33, "speed_km_per_s": 6.0, "lifetime_ps": 85, "percent_of_heat": 2.0}, {"branch": 3, "at": "q = (1/9, 1/9, 0)", "equivalent_wavevectors": 4, "frequency_cm-1": 51, "speed_km_per_s": 5.7, "lifetime_ps": 47, "percent_of_heat": 2.0}, {"branch": 2, "at": "q = (1/9, 0, 1/5)", "equivalent_wavevectors": 8, "frequency_cm-1": 30, "speed_km_per_s": 3.6, "lifetime_ps": 60, "percent_of_heat": 1.9}, {"branch": 3, "at": "q = (2/9, 1/9, 1/5)", "equivalent_wavevectors": 16, "frequency_cm-1": 85, "speed_km_per_s": 5.3, "lifetime_ps": 17, "percent_of_heat": 1.7}, {"branch": 1, "at": "q = (1/9, 0, 1/5)", "equivalent_wavevectors": 8, "frequency_cm-1": 27, "speed_km_per_s": 3.2, "lifetime_ps": 61, "percent_of_heat": 1.6}], "heat_capacity_weighted_anharmonic_linewidth_percent_of_frequency": 0.56, "cubic_forces_at_classical_thermal_displacements_percent_of_harmonic": 12, "four_phonon_percent_of_heat_carrying_phonons_scattering": 3, "tunnelling_percent_of_conductivity": 2}, "structure": {"cell": {"a": 6.022, "c": 12.049}, "sites": [["Zr", "8c", 0, 0, 0.244], ["Ni", "8d", 0.2454, 0.25, 0.125], ["Al", "4a", 0, 0, 0], ["Sb", "4b", 0, 0, 0.5]], "relaxed_in": "r²SCAN", "starting_structure": "a calculated one from the Open Quantum Materials Database"}, "ground_state": {"method": "r²SCAN", "program": "dft", "energy_above_hull_meV_per_atom": 0, "magnetic_order": "none"}, "notes_on_the_results": {"notes": ["The conductivity would be 3% higher without four-phonon scattering, and unchanged in the relaxation-time approximation.", "Our own correction for the longest sound waves, which phono3py's mesh samples poorly, gives 10% of the conductivity.", "The grains' walls are taken to scatter every phonon. The conductivity in grains includes 0.29 W/(m K) of tunnelling, which was calculated again with the walls' scattering added to the modes' widths. The values by axis within one grain include tunnelling.", "By the fitted force constants, the lowest optical mode at Γ is 105 cm⁻¹, moving the atoms mostly along c, with 51% of its kinetic energy on Sb and 44% on Zr; and the lowest mode of the waves that double the cell, at the zone-boundary point q = (0, 0, 1), is 80 cm⁻¹, moving the atoms mostly perpendicular to c, with 43% of its kinetic energy on Sb, 35% on Zr and 19% on Ni. A mode can be low because its atoms are heavy, so these shares needn't show which atom is held most loosely.", "A separate calculation of its harmonic spectrum, by frozen waves, found no imaginary mode at its own wavevectors."]}, "run_times": {"this_property": ["Drawing of randomly displaced supercells: 1 s on 4 vCPUs (AMD EPYC).", "r²SCAN single point, 118 runs: from 10 s (36 atoms, 12 k-points) to 34 s (60 atoms, 12 k-points) on 16 vCPUs (AMD EPYC), summing to 36 min.", "r²SCAN single point, 4 runs (36 atoms, 9 k-points): 21 to 24 s each on 4 vCPUs (AMD EPYC), summing to 91 s.", "r²SCAN DFPT permittivity and Born charges with their ground state (12 atoms, 200 k-points, further k-points of its own for the field's response): 68 s on 16 vCPUs (AMD EPYC).", "phono3py and FourPhonon, phonon Boltzmann transport with three-phonon scattering and randomly sampled four-phonon processes, after a fit of force constants to given forces (12 atoms, 810 three-phonon q-points): 3.9 min on 16 vCPUs (AMD EPYC).", "Together these used 11 vCPU-hours."]}}